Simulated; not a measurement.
{"formula": "Hf4PS5", "space_group": "C2/m", "property": "electric field gradients and quadrupole couplings", "method": {"name": "r²SCAN", "program": "dft", "known_error": "In our tests on 74 crystals, 83 quadrupole couplings of various elements lay typically 10% from the measured ones, and within 25% four times in five, though small ones can be far off."}, "notes": ["The gradients are for atoms at rest. Vzz is the tensor's principal value of largest size. A coupling is the size of eQVzz/h, for the isotope's tabulated quadrupole moment Q (Stone, IAEA, INDC(NDS)-0833, 2021). A site's number counts its element's sites in the structure's order.", "Spin–orbit coupling is left out, which can move the gradients at and beside Hf. In our tests it moved some heavy elements' by next to nothing, and Bi's in Bi₂Se₃ by over half."], "caution": "Some of these results are doubtful; see the notes after them.", "structure": {"cell": {"a": 15.823, "b": 3.627, "c": 7.298, "beta": 102.59}, "sites": [["Hf", "4i", 0.1641, 0, 0.0882], ["Hf", "4i", 0.4988, 0, 0.757], ["P", "2a", 0, 0, 0], ["S", "2c", 0, 0, 0.5], ["S", "4i", 0.3308, 0, 0.167], ["S", "4i", 0.3346, 0, 0.671]], "relaxed_in": "r²SCAN", "starting_structure": "a calculated one from the Alexandria database"}, "values": {"sites": {"Hf1": {"Vzz_1e21_V_per_m2": 5.68, "asymmetry": 0.26, "isotope": "177Hf", "quadrupole_coupling_size_MHz": 463, "highest_NQR_line_MHz": 98.5}, "Hf2": {"Vzz_1e21_V_per_m2": -3.26, "asymmetry": 0.12, "isotope": "177Hf", "quadrupole_coupling_size_MHz": 265, "highest_NQR_line_MHz": 56.8}, "P": {"Vzz_1e21_V_per_m2": 0.35, "asymmetry": 0.13}, "S1": {"Vzz_1e21_V_per_m2": -7.35, "asymmetry": 0.03, "Vzz_axis": "at 89° to its shortest bond (to Hf)", "isotope": "33S", "quadrupole_coupling_size_MHz": 12.3, "highest_NQR_line_MHz": 6.17}, "S2": {"Vzz_1e21_V_per_m2": 1.7, "asymmetry": 0.65, "Vzz_axis": "towards a neighbouring Hf", "isotope": "33S", "quadrupole_coupling_size_MHz": 2.85, "highest_NQR_line_MHz": 1.52}, "S3": {"Vzz_1e21_V_per_m2": 0.54, "asymmetry": 0.77, "Vzz_axis": "at 61° to its shortest bond (to Hf)", "isotope": "33S", "quadrupole_coupling_size_MHz": 0.913, "highest_NQR_line_MHz": 0.499}}}, "ground_state": {"method": "r²SCAN", "program": "dft", "energy_above_hull_meV_per_atom": 32, "magnetic_order": "none"}, "notes_on_the_results": {"notes": ["By Löwdin's projections, S1's p orbital along the axis of Vzz holds 1.68 electrons, and the two across it 1.52 each on average; S2's p orbital along the axis of Vzz holds 1.53 electrons, and the two across it 1.56 each on average; S3's p orbital along the axis of Vzz holds 1.51 electrons, and the two across it 1.54 each on average. These counts move charge from anions to cations, so they compare only between sites with like neighbours, and to about 0.03 electron. In our tests an imbalance of under 0.2 electron followed the gradient poorly.", "At Hf1, Hf2 and P, a coarser mesh of k-points may change the gradient by up to a quarter, or by 0.04 × 10²¹ V/m² where it is small."]}, "run_times": {"this_property": ["r²SCAN single point with electric field gradients, 2 runs (10 atoms): 21 s (972 k-points) and 47 s (2,304 k-points) on 16 vCPUs (AMD EPYC).", "r²SCAN single point (10 atoms, 480 k-points): 17 s on 16 vCPUs (AMD EPYC).", "Together these used 23 vCPU-minutes."]}}